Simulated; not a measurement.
{"formula": "NaAgTcCl6", "space_group": "P-31c", "property": "altermagnetism and spin splitting", "method": {"name": "r²SCAN", "program": "dft", "known_error": "Its classing of a given order agreed with a second analysis for all 137 antiferromagnets in our tests, so it is as sure as the calculated order and structure."}, "notes": ["These values belong to the calculated collinear order, which may well not be the real one, and another order would have others.", "The remaining notes are on the crystal's structure and ground state.", "r²SCAN can choose the wrong magnetic order, or give one to a crystal that really has none."], "caution": "The crystal's structure or ground state is in some doubt; see the notes after the results.", "values": {"is_altermagnet": false, "largest_spin_moment_within_a_sphere_μB": 2.06}, "structure": {"cell": {"a": 6.592, "c": 11.436}, "sites": [["Na", "2c", "1/3", "2/3", 0.25], ["Ag", "2b", 0, 0, 0], ["Tc", "2d", "2/3", "1/3", 0.25], ["Cl", "12i", 0.0421, 0.3719, 0.6294]], "relaxed_in": "r²SCAN", "starting_structure": "a calculated one from the Alexandria database"}, "ground_state": {"method": "r²SCAN", "program": "dft", "energy_above_hull_meV_per_atom": 14, "magnetic_order": "antiferromagnetic"}, "notes_on_the_results": {"notes": ["In the calculated order, spins are opposed in 2/3 of the Tc–Tc pairs at 6.59 Å and in 1/3 at 6.87 Å. The real crystal's pattern can be another.", "It isn't an altermagnet, since a translation takes one spin's atoms to the other's, which makes the two spins' bands the same at every k-point. None of the orders that were searched is one.", "The remaining notes are on the crystal's structure and ground state.", "Without a U, the gap in r²SCAN of a compound with moments on an open d shell can be several times too narrow."]}}